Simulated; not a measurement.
{"material": "amorphous Zr₆₅Ba₁₉Ti₁₆ oxide", "nominal_atomic_percent": {"Ba": 6.76, "O": 64.41, "Ti": 5.69, "Zr": 23.13}, "how_its_cells_were_made": "The learned potential PET-MAD-S 1.6 cooled 6 melts of about 99 atoms (starting temperature 3800 to 4300 K) at 84 to 95 K/ps, with its pressure corrected to DFT's, to 45% of their starting temperature, and then to 300 K in a few ps. VASP, in r²SCAN+rVV10 without spin, then relaxed each glass's atoms and volume at 0 K. Springs kept the hot anions from pairing. So fast a quench leaves more disorder than a real glass has, and the composition may really crystallise or unmix.", "cell": "Number 4 of 6. One cell's values scatter about the glass's.", "atoms_in_the_cell": {"Ba": 7, "O": 65, "Ti": 6, "Zr": 23}, "structure": {"method": "A learned potential's quench, last relaxed in r²SCAN+rVV10 by our DFT code.", "cubic_cell_side_angstrom": 11.126, "positions_angstrom": {"Ba": [[2.31, 1.34, 1.34], [6.1, 0.22, 4.27], [0.57, 1.69, 5.3], [3.97, 4.85, 10.5], [10.74, 10.76, 9.3], [8.13, 7.39, 8.65], [7.64, 3.26, 5.08]], "O": [[5.69, 3.34, 3.07], [10.84, 5.87, 2.87], [0.31, 5.62, 6.6], [0.37, 10.8, 3.02], [1.02, 7.84, 2.02], [4.52, 9.95, 5.4], [0.7, 2.96, 7.85], [6.19, 1.45, 7.81], [6.29, 5.28, 4.69], [5.92, 7.13, 6.83], [3.62, 4.14, 6.22], [7.35, 0.8, 0.92], [1.77, 4.33, 4.47], [6.39, 5.43, 1.09], [5.61, 6.93, 9.68], [8.66, 6.17, 6.28], [9.62, 8.89, 1.93], [0.14, 5.58, 9.32], [10.26, 8.45, 4.65], [8.32, 3.3, 1.53], [6.93, 9.43, 10.34], [3.28, 7.81, 6.27], [6.99, 3.15, 10.55], [4.59, 9.17, 0.36], [10.02, 0.59, 0.66], [8.49, 6.67, 3.71], [6.72, 9.18, 1.83], [9.94, 3.07, 10.45], [2.79, 1.7, 3.86], [4.42, 6.92, 1.46], [10.58, 8.34, 7.7], [7.97, 9.84, 7.74], [6.01, 7.55, 3.74], [7.67, 8.71, 5.31], [9.06, 2.99, 7.26], [1.95, 9.45, 8.31], [10.25, 0.02, 6.61], [6.25, 3.99, 7.45], [3.01, 8.87, 3.07], [3.53, 4.46, 2.45], [8.5, 4.83, 9.11], [5.09, 0.2, 10.27], [9.94, 5.24, 0.79], [8.58, 10.63, 3.69], [1.59, 10.01, 5.37], [0.75, 3.64, 1.84], [2.16, 9.95, 0.42], [2.1, 0.66, 9.68], [9.91, 1.86, 3.18], [1.24, 6.94, 4.56], [3.65, 6.19, 4.18], [5.14, 2.23, 5.42], [2.77, 1.08, 7.1], [1.73, 5.88, 0.65], [2.69, 6.23, 8.06], [8.24, 1.02, 9.51], [8.21, 7.01, 0.16], [11.12, 8.07, 10.45], [9.91, 4.22, 4.56], [3.86, 2.97, 8.67], [4.66, 9.58, 8.24], [1.87, 3.17, 10.3], [5.08, 0.54, 1.93], [2.93, 7.89, 9.97], [4.36, 2.72, 0.48]], "Ti": [[7.11, 6.77, 5.41], [2.23, 2.17, 8.67], [5.91, 10.56, 0.73], [4.87, 2.89, 7.12], [9.85, 0.17, 2.53], [8.77, 1.76, 0.05]], "Zr": [[10.37, 7.32, 1.03], [2.98, 10.26, 6.69], [8.12, 4.86, 0.02], [5.99, 2.43, 1.28], [0.96, 9.0, 3.78], [10.41, 4.37, 7.86], [1.02, 7.51, 8.8], [10.28, 6.26, 4.84], [7.56, 2.89, 8.57], [2.38, 5.79, 6.0], [2.76, 8.09, 0.94], [4.39, 7.53, 8.11], [9.47, 9.47, 6.33], [8.09, 8.6, 3.29], [1.82, 5.58, 2.86], [4.23, 8.19, 4.46], [3.33, 10.13, 9.94], [3.71, 3.26, 4.24], [6.62, 10.78, 8.84], [5.31, 5.52, 2.87], [10.05, 3.88, 2.59], [6.16, 7.65, 0.39], [0.53, 4.36, 10.98]]}}, "density": {"method": "The volume that VASP's r²SCAN+rVV10 gave after the learned potential's quench.", "known_error": "It was 4% from the measured density (root mean square) in 45 oxide glasses and dense films.", "g_per_cm3": 5.29}, "thermal_conductivity": {"method": "Calculated by the harmonic theory of Allen and Feldman, in r²SCAN+rVV10 without spin, by our plane-wave PAW DFT code. That relaxed the cell's atoms again at its volume, to 0.003 eV/Å, and found its force constants by perturbation theory, at 500 eV and Γ. They were interpolated to 4×4×4 wavevectors, with the long-ranged forces of the Born charges. A mode's diffusivity sums its couplings to the others by the heat flux, and we gave that sum's delta function a Gaussian's standard deviation of 1 meV, which is four spacings of the lower half of the modes. The modes have Bose–Einstein statistics, and the structure is frozen at every temperature. Anharmonicity, the long free paths of sound waves, any electrons' heat and a film's interfaces are left out.", "known_error": "It usually reads low, and it failed its check on films. For about 55 bulk oxide glasses at room temperature, it gave a median 0.8 of the measured value, and 0.65 to 1.1 for eight in ten. About a quarter of those were measured as diffusivities, which we multiplied by our own heat capacities. For 19 oxide and nitride films the median was 0.8 too, but that range was 0.5 to 1.6, and it predicted the changes between one laboratory's films no better than assuming none. In–Zn and In–Ga–Zn oxides read 0.45 to 0.75, and no oxide of Hf or Zr could be checked. Other temperatures are nearly unchecked, and the cold values can be much lower still, as Si₃N₄'s was at 100 K.", "cautions": ["Some of these results are doubtful; see the notes after them."], "at_300_k_w_per_m_k": 0.839, "along_x_y_and_z_at_300_k_w_per_m_k": [0.849, 0.844, 0.824], "by_temperature_w_per_m_k": {"100 K": 0.42, "150 K": 0.582, "200 K": 0.698, "250 K": 0.781, "300 K": 0.839, "400 K": 0.911, "500 K": 0.951, "600 K": 0.974}, "notes_on_the_results": {"cautions": ["In this cell, some interpolated modes away from Γ are imaginary, and are left out."]}}, "dielectric_response": {"method": "Perturbation theory in r²SCAN+rVV10 by our DFT code, on a shifted 2×2×2 mesh, with the ions' part from the harmonic modes at Γ. One soft mode can dominate that part in a cell.", "known_error": "These weren't themselves checked against measurements. In 356 oxide cells both constants were a median 2% above those of a method in VASP, whose static constant erred by about 25% against measured oxides. That one was 1.6 to 1.8 times too high for five of nine films with much La or Zr, and only 0.4 to 0.6 of the four highest measured constants, those of Nb₂O₅, SrTa₂O₆, LaLuO₃ and a bismuth borate.", "electronic_dielectric_constant": 4.48, "static_dielectric_constant": 24.9, "mean_born_charges_e": {"Ba": 2.87, "O": -2.54, "Ti": 4.91, "Zr": 5.02}}, "run_times": ["r²SCAN+rVV10 relaxation, perturbation theory with a field and Allen–Feldman sums in our DFT code (101 atoms): 557 s on 16 vCPUs (AMD EPYC)."]}